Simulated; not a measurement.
{"material": "amorphous Hf₀.₇Ca₀.₃O₁.₇ on 4H-SiC", "family": "amorphous insulators on GaN and silicon carbide", "design": {"channel": "4H-SiC", "host": "Hf", "guest": "Ca", "share": 0.3, "nitrogen": 0}, "what": "one periodic stack of amorphous Hf₀.₇Ca₀.₃O₁.₇ and 4H-SiC(0001), with two interfaces", "formula": "Ca11Hf25C120H24O73Si120", "method": "Quenched from the melt with the learned potential PET-MAD, and partly relaxed in r²SCAN with the channel's inner planes held. The barriers use this stack's line-up, HSE06 edges for the channel, and dielectric-dependent PBE0 edges for the vibrating glass. The channel is two mirrored halves, whose backs are capped with hydrogen and face each other across a gap.", "check_against_measurements": {"summary": "Barriers for holes were compared with 18 photoemission values from three groups, mostly of simple oxides on GaN. A change of insulator within one group's values was 0.63 eV off, against 1.03 eV for predicting no change, but among the metal oxides alone it was hardly better than predicting no change. Barriers for electrons failed the same check (1.6 eV off, no better than no change), and oxynitrides, the interface's own dipole and the other properties are unchecked.", "properties": {"barrier for holes": {"bar": "missed, with an error in a change of 0.63 eV, where 0.5 was allowed and predicting no change gives 1.03", "least_change_taken_as_resolved": "0.65 eV"}}, "failed": {"barrier for electrons": "an error in a change of 1.63 eV, against a bar of 0.50 and 1.60 for predicting no change"}}, "known_limit": "Against 12 measured cases on GaN and SiC, ten of this method's conduction edges were within about 0.8 eV, as often high as low. MgO's was about 3 eV too low, and that of an oxide of Al and Ti 1.5 eV too high. So a change in the barrier for electrons between insulators was no better than predicting none.", "caveats": ["By our own rule, a cell is partly crystallised if its cations' strongest Bragg peak is over half a perfect crystal's. Glassy ones have 0.15 to 0.4 of it, and some lie between.", "The hybrid's gaps of these glasses can miss those of real films by about 2 eV either way. Silica's is 9.9 eV against a measured 8.9 (Afanas'ev and Stesmans, 2000), and MgO's barriers on GaN are 2.3 eV for holes and 0.1 for electrons, against a measured 1.2 and 2.8 (Supardan and colleagues, 2019)."], "against_photoemission": "This very pair wasn't compared. In the check's HfO₂ on 4H-SiC, the insulator's conduction edge over the channel's valence edge is 0.23 eV above one group's measured value, and the barrier for holes is 0.57 eV above one group's measured value. This design may miss by another amount.", "quench_ps": 13.8, "partly_crystallised": false, "strongest_bragg_peak_of_the_cations": 0.216, "barriers_ev": {"electrons": 0.586, "holes": 2.592}, "r2scan_gap_at_one_k_point_ev": 2.844, "largest_force_left_ev_angstrom": 0.065, "structure_from_learned_potential": {"lattice_angstrom": [[9.228, 5.328, 0.0], [-9.228, 5.328, 0.0], [0.0, 0.0, 45.048]], "sites_fractional": [["Si", 0.0086, 0.5037, 0.6098], ["Si", 0.1657, 0.8358, 0.6113], ["Si", 0.0002, 0.0089, 0.6099], ["Si", 0.1695, 0.3382, 0.6088], ["Si", 0.3373, 0.6722, 0.6065], ["Si", 0.3296, 0.1688, 0.608], ["Si", 0.5, 0.5024, 0.6081], ["Si", 0.6687, 0.8375, 0.6068], ["Si", 0.5002, 0.0014, 0.608], ["Si", 0.6601, 0.33, 0.6071], ["Si", 0.831, 0.6673, 0.6101], ["Si", 0.8326, 0.1724, 0.6076], ["C", 0.1676, 0.6718, 0.5949], ["C", 0.3312, 0.001, 0.5953], ["C", 0.1659, 0.1703, 0.5945], ["C", 0.3341, 0.5027, 0.5939], ["C", 0.5027, 0.8377, 0.5936], ["C", 0.4966, 0.3343, 0.5938], ["C", 0.6679, 0.6687, 0.5941], ["C", 0.8348, 0.0051, 0.5941], ["C", 0.6648, 0.1674, 0.5933], ["C", 0.8352, 0.5004, 0.5967], ["C", 0.999, 0.8371, 0.597], ["C", 0.0029, 0.3372, 0.5947], ["Si", 0.1664, 0.6677, 0.5528], ["Si", 0.3325, 0.9998, 0.5529], ["Si", 0.1663, 0.1673, 0.5526], ["Si", 0.3334, 0.5001, 0.5523], ["Si", 0.5007, 0.8343, 0.552], ["Si", 0.499, 0.3332, 0.5522], ["Si", 0.6671, 0.6669, 0.5525], ["Si", 0.8339, 0.0009, 0.5524], ["Si", 0.6661, 0.1664, 0.552], ["Si", 0.834, 0.5003, 0.5533], ["Si", 0.9997, 0.834, 0.5537], ["Si", 0.0007, 0.3342, 0.5527], ["C", 0.1667, 0.5, 0.5386], ["C", 0.3333, 0.8333, 0.5386], ["C", 0.1667, 1.0, 0.5386], ["C", 0.3333, 0.3333, 0.5386], ["C", 0.5, 0.6667, 0.5386], ["C", 0.5, 0.1667, 0.5386], ["C", 0.6667, 0.5, 0.5386], ["C", 0.8333, 0.8333, 0.5386], ["C", 0.6667, 1.0, 0.5386], ["C", 0.8333, 0.3333, 0.5386], ["C", 0.0, 0.6667, 0.5386], ["C", 0.0, 0.1667, 0.5386], ["Si", 0.1667, 0.5, 0.4966], ["Si", 0.3333, 0.8333, 0.4966], ["Si", 0.1667, 1.0, 0.4966], ["Si", 0.3333, 0.3333, 0.4966], ["Si", 0.5, 0.6667, 0.4966], ["Si", 0.5, 0.1667, 0.4966], ["Si", 0.6667, 0.5, 0.4966], ["Si", 0.8333, 0.8333, 0.4966], ["Si", 0.6667, 1.0, 0.4966], ["Si", 0.8333, 0.3333, 0.4966], ["Si", 0.0, 0.6667, 0.4966], ["Si", 0.0, 0.1667, 0.4966], ["C", 0.1667, 0.6667, 0.4825], ["C", 0.3333, 0.0, 0.4825], ["C", 0.1667, 0.1667, 0.4825], ["C", 0.3333, 0.5, 0.4825], ["C", 0.5, 0.8333, 0.4825], ["C", 0.5, 0.3333, 0.4825], ["C", 0.6667, 0.6667, 0.4825], ["C", 0.8333, 0.0, 0.4825], ["C", 0.6667, 0.1667, 0.4825], ["C", 0.8333, 0.5, 0.4825], ["C", 0.0, 0.8333, 0.4825], ["C", 0.0, 0.3333, 0.4825], ["Si", 0.1667, 0.6667, 0.4406], ["Si", 0.3333, 0.0, 0.4406], ["Si", 0.1667, 0.1667, 0.4406], ["Si", 0.3333, 0.5, 0.4406], ["Si", 0.5, 0.8333, 0.4406], ["Si", 0.5, 0.3333, 0.4406], ["Si", 0.6667, 0.6667, 0.4406], ["Si", 0.8333, 0.0, 0.4406], ["Si", 0.6667, 0.1667, 0.4406], ["Si", 0.8333, 0.5, 0.4406], ["Si", 0.0, 0.8333, 0.4406], ["Si", 0.0, 0.3333, 0.4406], ["C", 1.0, 0.5, 0.4268], ["C", 0.1667, 0.8333, 0.4268], ["C", 0.0, 0.0, 0.4268], ["C", 0.1667, 0.3333, 0.4268], ["C", 0.3333, 0.6667, 0.4268], ["C", 0.3333, 0.1667, 0.4268], ["C", 0.5, 0.5, 0.4268], ["C", 0.6667, 0.8333, 0.4268], ["C", 0.5, 1.0, 0.4268], ["C", 0.6667, 0.3333, 0.4268], ["C", 0.8333, 0.6667, 0.4268], ["C", 0.8333, 0.1667, 0.4268], ["Si", 1.0, 0.5, 0.3848], ["Si", 0.1667, 0.8333, 0.3848], ["Si", 0.0, 0.0, 0.3848], ["Si", 0.1667, 0.3333, 0.3848], ["Si", 0.3333, 0.6667, 0.3848], ["Si", 0.3333, 0.1667, 0.3848], ["Si", 0.5, 0.5, 0.3848], ["Si", 0.6667, 0.8333, 0.3848], ["Si", 0.5, 1.0, 0.3848], ["Si", 0.6667, 0.3333, 0.3848], ["Si", 0.8333, 0.6667, 0.3848], ["Si", 0.8333, 0.1667, 0.3848], ["C", 0.1667, 0.6667, 0.3708], ["C", 0.3333, 0.0, 0.3708], ["C", 0.1667, 0.1667, 0.3708], ["C", 0.3333, 0.5, 0.3708], ["C", 0.5, 0.8333, 0.3708], ["C", 0.5, 0.3333, 0.3708], ["C", 0.6667, 0.6667, 0.3708], ["C", 0.8333, 0.0, 0.3708], ["C", 0.6667, 0.1667, 0.3708], ["C", 0.8333, 0.5, 0.3708], ["C", 0.0, 0.8333, 0.3708], ["C", 0.0, 0.3333, 0.3708], ["H", 0.1667, 0.6667, 0.347], ["H", 0.3333, 0.0, 0.347], ["H", 0.1667, 0.1667, 0.347], ["H", 0.3333, 0.5, 0.347], ["H", 0.5, 0.8333, 0.347], ["H", 0.5, 0.3333, 0.347], ["H", 0.6667, 0.6667, 0.347], ["H", 0.8333, 0.0, 0.347], ["H", 0.6667, 0.1667, 0.347], ["H", 0.8333, 0.5, 0.347], ["H", 0.0, 0.8333, 0.347], ["H", 0.0, 0.3333, 0.347], ["Si", 0.9989, 0.4988, 0.001], ["Si", 0.1684, 0.8387, 0.0015], ["Si", 0.9997, 0.0016, 0.9997], ["Si", 0.1676, 0.3365, 0.9999], ["Si", 0.3321, 0.6671, 0.0006], ["Si", 0.3333, 0.167, 0.0028], ["Si", 0.4981, 0.5003, 0.998], ["Si", 0.6608, 0.8341, 0.9982], ["Si", 0.4997, 0.0009, 0.0013], ["Si", 0.6611, 0.3309, 0.9991], ["Si", 0.837, 0.6692, 0.9987], ["Si", 0.832, 0.1668, 0.9981], ["C", 0.1645, 0.6676, 0.0142], ["C", 0.3347, 0.0012, 0.0153], ["C", 0.1653, 0.1679, 0.0143], ["C", 0.3332, 0.5012, 0.0138], ["C", 0.4984, 0.8342, 0.0145], ["C", 0.4996, 0.3351, 0.0142], ["C", 0.6675, 0.669, 0.012], ["C", 0.831, 0.9996, 0.0126], ["C", 0.6666, 0.1679, 0.0135], ["C", 0.8303, 0.4986, 0.0131], ["C", 0.9998, 0.8357, 0.014], ["C", 0.9989, 0.3326, 0.0134], ["Si", 0.1663, 0.6666, 0.0561], ["Si", 0.3337, 0.0001, 0.0567], ["Si", 0.1661, 0.167, 0.0561], ["Si", 0.3335, 0.5001, 0.0557], ["Si", 0.5001, 0.8334, 0.056], ["Si", 0.5005, 0.3343, 0.0559], ["Si", 0.6669, 0.6673, 0.0548], ["Si", 0.8326, 0.9997, 0.0552], ["Si", 0.667, 0.1671, 0.0556], ["Si", 0.8322, 0.4996, 0.0555], ["Si", 0.9994, 0.8336, 0.0559], ["Si", 0.9997, 0.3329, 0.0556], ["C", 0.1667, 0.5, 0.0697], ["C", 0.3333, 0.8333, 0.0697], ["C", 0.1667, 1.0, 0.0697], ["C", 0.3333, 0.3333, 0.0697], ["C", 0.5, 0.6667, 0.0697], ["C", 0.5, 0.1667, 0.0697], ["C", 0.6667, 0.5, 0.0697], ["C", 0.8333, 0.8333, 0.0697], ["C", 0.6667, 1.0, 0.0697], ["C", 0.8333, 0.3333, 0.0697], ["C", 0.0, 0.6667, 0.0697], ["C", 0.0, 0.1667, 0.0697], ["Si", 0.1667, 0.5, 0.1118], ["Si", 0.3333, 0.8333, 0.1118], ["Si", 0.1667, 1.0, 0.1118], ["Si", 0.3333, 0.3333, 0.1118], ["Si", 0.5, 0.6667, 0.1118], ["Si", 0.5, 0.1667, 0.1118], ["Si", 0.6667, 0.5, 0.1118], ["Si", 0.8333, 0.8333, 0.1118], ["Si", 0.6667, 1.0, 0.1118], ["Si", 0.8333, 0.3333, 0.1118], ["Si", 0.0, 0.6667, 0.1118], ["Si", 0.0, 0.1667, 0.1118], ["C", 0.1667, 0.6667, 0.1258], ["C", 0.3333, 0.0, 0.1258], ["C", 0.1667, 0.1667, 0.1258], ["C", 0.3333, 0.5, 0.1258], ["C", 0.5, 0.8333, 0.1258], ["C", 0.5, 0.3333, 0.1258], ["C", 0.6667, 0.6667, 0.1258], ["C", 0.8333, 0.0, 0.1258], ["C", 0.6667, 0.1667, 0.1258], ["C", 0.8333, 0.5, 0.1258], ["C", 0.0, 0.8333, 0.1258], ["C", 0.0, 0.3333, 0.1258], ["Si", 0.1667, 0.6667, 0.1677], ["Si", 0.3333, 0.0, 0.1677], ["Si", 0.1667, 0.1667, 0.1677], ["Si", 0.3333, 0.5, 0.1677], ["Si", 0.5, 0.8333, 0.1677], ["Si", 0.5, 0.3333, 0.1677], ["Si", 0.6667, 0.6667, 0.1677], ["Si", 0.8333, 0.0, 0.1677], ["Si", 0.6667, 0.1667, 0.1677], ["Si", 0.8333, 0.5, 0.1677], ["Si", 0.0, 0.8333, 0.1677], ["Si", 0.0, 0.3333, 0.1677], ["C", 1.0, 0.5, 0.1815], ["C", 0.1667, 0.8333, 0.1815], ["C", 0.0, 0.0, 0.1815], ["C", 0.1667, 0.3333, 0.1815], ["C", 0.3333, 0.6667, 0.1815], ["C", 0.3333, 0.1667, 0.1815], ["C", 0.5, 0.5, 0.1815], ["C", 0.6667, 0.8333, 0.1815], ["C", 0.5, 1.0, 0.1815], ["C", 0.6667, 0.3333, 0.1815], ["C", 0.8333, 0.6667, 0.1815], ["C", 0.8333, 0.1667, 0.1815], ["Si", 1.0, 0.5, 0.2236], ["Si", 0.1667, 0.8333, 0.2236], ["Si", 0.0, 0.0, 0.2236], ["Si", 0.1667, 0.3333, 0.2236], ["Si", 0.3333, 0.6667, 0.2236], ["Si", 0.3333, 0.1667, 0.2236], ["Si", 0.5, 0.5, 0.2236], ["Si", 0.6667, 0.8333, 0.2236], ["Si", 0.5, 1.0, 0.2236], ["Si", 0.6667, 0.3333, 0.2236], ["Si", 0.8333, 0.6667, 0.2236], ["Si", 0.8333, 0.1667, 0.2236], ["C", 0.1667, 0.6667, 0.2376], ["C", 0.3333, 0.0, 0.2376], ["C", 0.1667, 0.1667, 0.2376], ["C", 0.3333, 0.5, 0.2376], ["C", 0.5, 0.8333, 0.2376], ["C", 0.5, 0.3333, 0.2376], ["C", 0.6667, 0.6667, 0.2376], ["C", 0.8333, 0.0, 0.2376], ["C", 0.6667, 0.1667, 0.2376], ["C", 0.8333, 0.5, 0.2376], ["C", 0.0, 0.8333, 0.2376], ["C", 0.0, 0.3333, 0.2376], ["H", 0.1667, 0.6667, 0.2613], ["H", 0.3333, 0.0, 0.2613], ["H", 0.1667, 0.1667, 0.2613], ["H", 0.3333, 0.5, 0.2613], ["H", 0.5, 0.8333, 0.2613], ["H", 0.5, 0.3333, 0.2613], ["H", 0.6667, 0.6667, 0.2613], ["H", 0.8333, 0.0, 0.2613], ["H", 0.6667, 0.1667, 0.2613], ["H", 0.8333, 0.5, 0.2613], ["H", 0.0, 0.8333, 0.2613], ["H", 0.0, 0.3333, 0.2613], ["O", 0.9074, 0.2671, 0.7618], ["O", 0.3351, 0.6762, 0.9647], ["O", 0.2161, 0.3957, 0.7026], ["Hf", 0.4632, 0.195, 0.7365], ["O", 0.3411, 0.2118, 0.9122], ["O", 0.8156, 0.6556, 0.6468], ["O", 0.3694, 0.2609, 0.702], ["O", 0.1711, 0.8475, 0.9651], ["O", 0.1228, 0.0056, 0.6998], ["O", 0.3864, 0.9856, 0.8519], ["Hf", 0.9846, 0.9477, 0.8195], ["Hf", 0.2183, 0.5435, 0.6719], ["O", 0.2135, 0.6796, 0.7025], ["O", 0.3442, 0.6783, 0.6423], ["Hf", 0.5628, 0.6639, 0.7783], ["O", 0.1882, 0.5991, 0.7995], ["Ca", 0.6225, 0.0934, 0.8742], ["Ca", 0.8218, 0.4604, 0.6703], ["O", 0.3204, 0.1674, 0.6452], ["O", 0.6169, 0.2564, 0.7005], ["O", 0.4623, 0.6405, 0.6909], ["O", 0.6715, 0.3466, 0.752], ["Ca", 0.7013, 0.3376, 0.8004], ["O", 0.4697, 0.2433, 0.8194], ["Hf", 0.1654, 0.1903, 0.679], ["Hf", 0.2484, 0.4957, 0.8291], ["O", 0.9002, 0.4389, 0.7156], ["O", 0.8974, 0.5845, 0.9088], ["O", 0.0962, 0.8455, 0.8044], ["Hf", 0.4615, 0.8316, 0.9365], ["O", 0.6374, 0.5514, 0.8794], ["O", 0.5956, 0.8638, 0.9013], ["Hf", 0.7641, 0.2303, 0.728], ["O", 0.19, 0.1076, 0.8243], ["O", 0.329, 0.1555, 0.9663], ["Hf", 0.3162, 0.0113, 0.8121], ["O", 0.3876, 0.5812, 0.7507], ["O", 0.9304, 0.0203, 0.7844], ["Hf", 0.945, 0.2094, 0.8011], ["O", 0.7279, 0.142, 0.8121], ["Ca", 0.8215, 0.0012, 0.9298], ["O", 0.168, 0.3263, 0.7941], ["Hf", 0.6543, 0.6703, 0.6714], ["O", 0.2409, 0.3677, 0.8643], ["Hf", 0.0341, 0.6359, 0.8111], ["O", 0.0462, 0.1245, 0.9061], ["Hf", 0.5939, 0.9652, 0.7869], ["O", 0.8543, 0.7953, 0.8494], ["O", 0.3157, 0.1075, 0.7707], ["Hf", 0.8169, 0.0267, 0.6722], ["O", 0.0214, 0.3673, 0.8358], ["O", 0.4365, 0.5012, 0.813], ["Ca", 0.8311, 0.3311, 0.9304], ["O", 0.8603, 0.6693, 0.9624], ["O", 0.6353, 0.3106, 0.643], ["Hf", 0.8434, 0.6209, 0.8678], ["O", 0.1619, 0.8351, 0.648], ["O", 0.6478, 0.5402, 0.7065], ["O", 0.4982, 0.006, 0.6443], ["O", 0.8372, 0.5089, 0.833], ["O", 0.3694, 0.9973, 0.704], ["Hf", 0.1789, 0.1807, 0.9405], ["Ca", 0.9293, 0.935, 0.7327], ["Hf", 0.2809, 0.7976, 0.8745], ["O", 0.4212, 0.9711, 0.9093], ["O", 0.0103, 0.0132, 0.9629], ["O", 0.5731, 0.0839, 0.7519], ["O", 0.3923, 0.8977, 0.7935], ["O", 0.0839, 0.7155, 0.8576], ["O", 0.7748, 0.846, 0.6959], ["O", 0.033, 0.5081, 0.6468], ["Ca", 0.486, 0.8488, 0.7151], ["O", 0.1795, 0.3479, 0.6456], ["Ca", 0.4345, 0.3204, 0.8684], ["O", 0.4942, 0.0021, 0.964], ["Ca", 0.5975, 0.7327, 0.8597], ["O", 0.498, 0.4946, 0.9627], ["O", 0.3493, 0.676, 0.8559], ["Hf", 0.0513, 0.676, 0.9406], ["O", 0.8297, 0.168, 0.9621], ["Hf", 0.4705, 0.1523, 0.9332], ["O", 0.0037, 0.0389, 0.6461], ["O", 0.0013, 0.5017, 0.9638], ["Ca", 0.118, 0.5045, 0.7475], ["Hf", 0.476, 0.147, 0.6687], ["O", 0.7412, 0.664, 0.7669], ["O", 0.8506, 0.2064, 0.8931], ["Hf", 0.4215, 0.4708, 0.7178], ["Hf", 0.023, 0.2319, 0.8716], ["O", 0.5078, 0.5096, 0.6438], ["O", 0.6784, 0.8432, 0.6434], ["O", 0.9342, 0.5535, 0.7736], ["O", 0.6938, 0.0574, 0.7009], ["O", 0.4498, 0.3758, 0.7563], ["O", 0.9803, 0.145, 0.6997], ["O", 0.1702, 0.3317, 0.9634], ["O", 0.9748, 0.7329, 0.718], ["O", 0.62, 0.8496, 0.7552], ["Hf", 0.8128, 0.5629, 0.7389], ["Hf", 0.3358, 0.2903, 0.7936], ["O", 0.2241, 0.7097, 0.9153], ["O", 0.6011, 0.8054, 0.8119], ["O", 0.645, 0.3171, 0.962], ["O", 0.9309, 0.084, 0.8408], ["Hf", 0.1571, 0.8418, 0.6923], ["Ca", 0.6622, 0.5223, 0.932], ["O", 0.8267, 0.1768, 0.6434], ["O", 0.6177, 0.2701, 0.9032], ["O", 0.6406, 0.8428, 0.9618]]}, "structure_after_r2scan": {"lattice_angstrom": [[9.228, 5.328, 0.0], [-9.228, 5.328, 0.0], [0.0, 0.0, 45.048]], "sites_fractional": [["Si", 0.0087, 0.5013, 0.6097], ["Si", 0.1658, 0.8335, 0.6108], ["Si", 0.0, 0.0059, 0.6095], ["Si", 0.1689, 0.3351, 0.6084], ["Si", 0.3369, 0.6697, 0.6067], ["Si", 0.3293, 0.1662, 0.6076], ["Si", 0.4996, 0.5002, 0.608], ["Si", 0.6681, 0.8345, 0.6069], ["Si", 0.4996, 0.9997, 0.6079], ["Si", 0.6598, 0.3281, 0.6072], ["Si", 0.831, 0.6646, 0.6099], ["Si", 0.8319, 0.1695, 0.6079], ["C", 0.1679, 0.6697, 0.5949], ["C", 0.331, 0.9991, 0.5951], ["C", 0.1657, 0.1679, 0.5943], ["C", 0.3336, 0.5007, 0.5939], ["C", 0.5022, 0.8355, 0.5938], ["C", 0.4966, 0.3325, 0.5938], ["C", 0.6678, 0.6668, 0.5941], ["C", 0.834, 0.0025, 0.5942], ["C", 0.6651, 0.1659, 0.5935], ["C", 0.8351, 0.4983, 0.5967], ["C", 0.9989, 0.8347, 0.5969], ["C", 0.0019, 0.3344, 0.5947], ["Si", 0.1664, 0.6672, 0.5528], ["Si", 0.3324, 0.9993, 0.5528], ["Si", 0.1663, 0.1669, 0.5525], ["Si", 0.3332, 0.4997, 0.5523], ["Si", 0.5005, 0.8339, 0.5521], ["Si", 0.499, 0.3329, 0.5522], ["Si", 0.6671, 0.6666, 0.5525], ["Si", 0.8337, 0.0004, 0.5525], ["Si", 0.6662, 0.1662, 0.5521], ["Si", 0.8341, 0.4996, 0.5533], ["Si", 0.9997, 0.8336, 0.5536], ["Si", 0.0005, 0.3337, 0.5527], ["C", 0.1667, 0.5, 0.5386], ["C", 0.3333, 0.8333, 0.5386], ["C", 0.1667, 1.0, 0.5386], ["C", 0.3333, 0.3333, 0.5386], ["C", 0.5, 0.6667, 0.5386], ["C", 0.5, 0.1667, 0.5386], ["C", 0.6667, 0.5, 0.5386], ["C", 0.8333, 0.8333, 0.5386], ["C", 0.6667, 1.0, 0.5386], ["C", 0.8333, 0.3333, 0.5386], ["C", 0.0, 0.6667, 0.5386], ["C", 0.0, 0.1667, 0.5386], ["Si", 0.1667, 0.5, 0.4966], ["Si", 0.3333, 0.8333, 0.4966], ["Si", 0.1667, 1.0, 0.4966], ["Si", 0.3333, 0.3333, 0.4966], ["Si", 0.5, 0.6667, 0.4966], ["Si", 0.5, 0.1667, 0.4966], ["Si", 0.6667, 0.5, 0.4966], ["Si", 0.8333, 0.8333, 0.4966], ["Si", 0.6667, 1.0, 0.4966], ["Si", 0.8333, 0.3333, 0.4966], ["Si", 0.0, 0.6667, 0.4966], ["Si", 0.0, 0.1667, 0.4966], ["C", 0.1667, 0.6667, 0.4825], ["C", 0.3333, 0.0, 0.4825], ["C", 0.1667, 0.1667, 0.4825], ["C", 0.3333, 0.5, 0.4825], ["C", 0.5, 0.8333, 0.4825], ["C", 0.5, 0.3333, 0.4825], ["C", 0.6667, 0.6667, 0.4825], ["C", 0.8333, 0.0, 0.4825], ["C", 0.6667, 0.1667, 0.4825], ["C", 0.8333, 0.5, 0.4825], ["C", 0.0, 0.8333, 0.4825], ["C", 0.0, 0.3333, 0.4825], ["Si", 0.1667, 0.6667, 0.4406], ["Si", 0.3333, 0.0, 0.4406], ["Si", 0.1667, 0.1667, 0.4406], ["Si", 0.3333, 0.5, 0.4406], ["Si", 0.5, 0.8333, 0.4406], ["Si", 0.5, 0.3333, 0.4406], ["Si", 0.6667, 0.6667, 0.4406], ["Si", 0.8333, 0.0, 0.4406], ["Si", 0.6667, 0.1667, 0.4406], ["Si", 0.8333, 0.5, 0.4406], ["Si", 0.0, 0.8333, 0.4406], ["Si", 0.0, 0.3333, 0.4406], ["C", 1.0, 0.5, 0.4268], ["C", 0.1667, 0.8333, 0.4268], ["C", 0.0, 0.0, 0.4268], ["C", 0.1667, 0.3333, 0.4268], ["C", 0.3333, 0.6667, 0.4268], ["C", 0.3333, 0.1667, 0.4268], ["C", 0.5, 0.5, 0.4268], ["C", 0.6667, 0.8333, 0.4268], ["C", 0.5, 1.0, 0.4268], ["C", 0.6667, 0.3333, 0.4268], ["C", 0.8333, 0.6667, 0.4268], ["C", 0.8333, 0.1667, 0.4268], ["Si", 1.0, 0.5, 0.3848], ["Si", 0.1667, 0.8333, 0.3848], ["Si", 0.0, 0.0, 0.3848], ["Si", 0.1667, 0.3333, 0.3848], ["Si", 0.3333, 0.6667, 0.3848], ["Si", 0.3333, 0.1667, 0.3848], ["Si", 0.5, 0.5, 0.3848], ["Si", 0.6667, 0.8333, 0.3848], ["Si", 0.5, 1.0, 0.3848], ["Si", 0.6667, 0.3333, 0.3848], ["Si", 0.8333, 0.6667, 0.3848], ["Si", 0.8333, 0.1667, 0.3848], ["C", 0.1667, 0.6667, 0.3708], ["C", 0.3333, 0.0, 0.3708], ["C", 0.1667, 0.1667, 0.3708], ["C", 0.3333, 0.5, 0.3708], ["C", 0.5, 0.8333, 0.3708], ["C", 0.5, 0.3333, 0.3708], ["C", 0.6667, 0.6667, 0.3708], ["C", 0.8333, 0.0, 0.3708], ["C", 0.6667, 0.1667, 0.3708], ["C", 0.8333, 0.5, 0.3708], ["C", 0.0, 0.8333, 0.3708], ["C", 0.0, 0.3333, 0.3708], ["H", 0.1667, 0.6667, 0.347], ["H", 0.3333, 0.0, 0.347], ["H", 0.1667, 0.1667, 0.347], ["H", 0.3333, 0.5, 0.347], ["H", 0.5, 0.8333, 0.347], ["H", 0.5, 0.3333, 0.347], ["H", 0.6667, 0.6667, 0.347], ["H", 0.8333, 0.0, 0.347], ["H", 0.6667, 0.1667, 0.347], ["H", 0.8333, 0.5, 0.347], ["H", 0.0, 0.8333, 0.347], ["H", 0.0, 0.3333, 0.347], ["Si", 0.9994, 0.4966, 0.0011], ["Si", 0.1686, 0.8363, 0.0014], ["Si", 0.0004, 0.9993, 0.9999], ["Si", 0.1684, 0.3342, 0.9997], ["Si", 0.3323, 0.6645, 0.0008], ["Si", 0.334, 0.1645, 0.0028], ["Si", 0.4987, 0.4981, 0.998], ["Si", 0.6616, 0.8318, 0.9985], ["Si", 0.5002, 0.9986, 0.0015], ["Si", 0.6617, 0.3286, 0.999], ["Si", 0.8375, 0.6672, 0.9987], ["Si", 0.8325, 0.1646, 0.9983], ["C", 0.1651, 0.6657, 0.0141], ["C", 0.335, 0.999, 0.0153], ["C", 0.1664, 0.1662, 0.0142], ["C", 0.3336, 0.4991, 0.0137], ["C", 0.4987, 0.8321, 0.0145], ["C", 0.5, 0.333, 0.0141], ["C", 0.6681, 0.667, 0.0119], ["C", 0.8317, 0.9978, 0.0126], ["C", 0.6672, 0.1659, 0.0135], ["C", 0.8309, 0.4967, 0.013], ["C", 0.0003, 0.8338, 0.014], ["C", 0.9998, 0.3308, 0.0133], ["Si", 0.1663, 0.6663, 0.056], ["Si", 0.3337, 0.9995, 0.0567], ["Si", 0.1664, 0.1668, 0.056], ["Si", 0.3335, 0.4996, 0.0556], ["Si", 0.5001, 0.8331, 0.0561], ["Si", 0.5004, 0.3338, 0.0558], ["Si", 0.6671, 0.6669, 0.0548], ["Si", 0.8327, 0.9992, 0.0552], ["Si", 0.667, 0.1668, 0.0556], ["Si", 0.8322, 0.499, 0.0554], ["Si", 0.9994, 0.8333, 0.0559], ["Si", 0.9999, 0.3326, 0.0556], ["C", 0.1667, 0.5, 0.0697], ["C", 0.3333, 0.8333, 0.0697], ["C", 0.1667, 1.0, 0.0697], ["C", 0.3333, 0.3333, 0.0697], ["C", 0.5, 0.6667, 0.0697], ["C", 0.5, 0.1667, 0.0697], ["C", 0.6667, 0.5, 0.0697], ["C", 0.8333, 0.8333, 0.0697], ["C", 0.6667, 1.0, 0.0697], ["C", 0.8333, 0.3333, 0.0697], ["C", 0.0, 0.6667, 0.0697], ["C", 0.0, 0.1667, 0.0697], ["Si", 0.1667, 0.5, 0.1118], ["Si", 0.3333, 0.8333, 0.1118], ["Si", 0.1667, 1.0, 0.1118], ["Si", 0.3333, 0.3333, 0.1118], ["Si", 0.5, 0.6667, 0.1118], ["Si", 0.5, 0.1667, 0.1118], ["Si", 0.6667, 0.5, 0.1118], ["Si", 0.8333, 0.8333, 0.1118], ["Si", 0.6667, 1.0, 0.1118], ["Si", 0.8333, 0.3333, 0.1118], ["Si", 0.0, 0.6667, 0.1118], ["Si", 0.0, 0.1667, 0.1118], ["C", 0.1667, 0.6667, 0.1258], ["C", 0.3333, 0.0, 0.1258], ["C", 0.1667, 0.1667, 0.1258], ["C", 0.3333, 0.5, 0.1258], ["C", 0.5, 0.8333, 0.1258], ["C", 0.5, 0.3333, 0.1258], ["C", 0.6667, 0.6667, 0.1258], ["C", 0.8333, 0.0, 0.1258], ["C", 0.6667, 0.1667, 0.1258], ["C", 0.8333, 0.5, 0.1258], ["C", 0.0, 0.8333, 0.1258], ["C", 0.0, 0.3333, 0.1258], ["Si", 0.1667, 0.6667, 0.1677], ["Si", 0.3333, 0.0, 0.1677], ["Si", 0.1667, 0.1667, 0.1677], ["Si", 0.3333, 0.5, 0.1677], ["Si", 0.5, 0.8333, 0.1677], ["Si", 0.5, 0.3333, 0.1677], ["Si", 0.6667, 0.6667, 0.1677], ["Si", 0.8333, 0.0, 0.1677], ["Si", 0.6667, 0.1667, 0.1677], ["Si", 0.8333, 0.5, 0.1677], ["Si", 0.0, 0.8333, 0.1677], ["Si", 0.0, 0.3333, 0.1677], ["C", 1.0, 0.5, 0.1815], ["C", 0.1667, 0.8333, 0.1815], ["C", 0.0, 0.0, 0.1815], ["C", 0.1667, 0.3333, 0.1815], ["C", 0.3333, 0.6667, 0.1815], ["C", 0.3333, 0.1667, 0.1815], ["C", 0.5, 0.5, 0.1815], ["C", 0.6667, 0.8333, 0.1815], ["C", 0.5, 1.0, 0.1815], ["C", 0.6667, 0.3333, 0.1815], ["C", 0.8333, 0.6667, 0.1815], ["C", 0.8333, 0.1667, 0.1815], ["Si", 1.0, 0.5, 0.2236], ["Si", 0.1667, 0.8333, 0.2236], ["Si", 0.0, 0.0, 0.2236], ["Si", 0.1667, 0.3333, 0.2236], ["Si", 0.3333, 0.6667, 0.2236], ["Si", 0.3333, 0.1667, 0.2236], ["Si", 0.5, 0.5, 0.2236], ["Si", 0.6667, 0.8333, 0.2236], ["Si", 0.5, 1.0, 0.2236], ["Si", 0.6667, 0.3333, 0.2236], ["Si", 0.8333, 0.6667, 0.2236], ["Si", 0.8333, 0.1667, 0.2236], ["C", 0.1667, 0.6667, 0.2376], ["C", 0.3333, 0.0, 0.2376], ["C", 0.1667, 0.1667, 0.2376], ["C", 0.3333, 0.5, 0.2376], ["C", 0.5, 0.8333, 0.2376], ["C", 0.5, 0.3333, 0.2376], ["C", 0.6667, 0.6667, 0.2376], ["C", 0.8333, 0.0, 0.2376], ["C", 0.6667, 0.1667, 0.2376], ["C", 0.8333, 0.5, 0.2376], ["C", 0.0, 0.8333, 0.2376], ["C", 0.0, 0.3333, 0.2376], ["H", 0.1667, 0.6667, 0.2613], ["H", 0.3333, 0.0, 0.2613], ["H", 0.1667, 0.1667, 0.2613], ["H", 0.3333, 0.5, 0.2613], ["H", 0.5, 0.8333, 0.2613], ["H", 0.5, 0.3333, 0.2613], ["H", 0.6667, 0.6667, 0.2613], ["H", 0.8333, 0.0, 0.2613], ["H", 0.6667, 0.1667, 0.2613], ["H", 0.8333, 0.5, 0.2613], ["H", 0.0, 0.8333, 0.2613], ["H", 0.0, 0.3333, 0.2613], ["O", 0.9078, 0.2555, 0.7627], ["O", 0.3339, 0.671, 0.9649], ["O", 0.2193, 0.3837, 0.7022], ["Hf", 0.4651, 0.1811, 0.7364], ["O", 0.3448, 0.2054, 0.9123], ["O", 0.8161, 0.6503, 0.6467], ["O", 0.3747, 0.2501, 0.701], ["O", 0.1717, 0.8434, 0.9649], ["O", 0.1267, 0.9972, 0.6991], ["O", 0.387, 0.9658, 0.8516], ["Hf", 0.9854, 0.9296, 0.8193], ["Hf", 0.2187, 0.5334, 0.6715], ["O", 0.2147, 0.6698, 0.7026], ["O", 0.3433, 0.6726, 0.6427], ["Hf", 0.5637, 0.6493, 0.7786], ["O", 0.188, 0.5796, 0.7996], ["Ca", 0.6229, 0.0783, 0.875], ["Ca", 0.8236, 0.4537, 0.6705], ["O", 0.319, 0.1625, 0.6448], ["O", 0.6209, 0.2445, 0.7006], ["O", 0.462, 0.6291, 0.6911], ["O", 0.6745, 0.336, 0.7518], ["Ca", 0.7043, 0.319, 0.8], ["O", 0.472, 0.2262, 0.819], ["Hf", 0.1669, 0.1818, 0.6785], ["Hf", 0.2508, 0.4772, 0.8292], ["O", 0.9041, 0.4277, 0.7155], ["O", 0.8978, 0.574, 0.909], ["O", 0.0986, 0.8275, 0.8049], ["Hf", 0.4621, 0.8252, 0.9372], ["O", 0.6386, 0.5371, 0.8793], ["O", 0.5948, 0.8526, 0.9014], ["Hf", 0.7673, 0.2189, 0.728], ["O", 0.191, 0.0891, 0.8237], ["O", 0.3304, 0.1507, 0.9663], ["Hf", 0.3174, 0.9936, 0.8119], ["O", 0.3885, 0.5642, 0.7512], ["O", 0.9302, 0.0025, 0.7842], ["Hf", 0.9472, 0.192, 0.8012], ["O", 0.7296, 0.1233, 0.8126], ["Ca", 0.8254, 0.9971, 0.931], ["O", 0.169, 0.307, 0.7941], ["Hf", 0.6555, 0.6628, 0.6712], ["O", 0.2419, 0.3489, 0.864], ["Hf", 0.0351, 0.6172, 0.8115], ["O", 0.0491, 0.1098, 0.9061], ["Hf", 0.5952, 0.9489, 0.787], ["O", 0.8595, 0.7792, 0.85], ["O", 0.3176, 0.0895, 0.7705], ["Hf", 0.818, 0.0186, 0.6719], ["O", 0.0229, 0.3502, 0.8358], ["O", 0.4379, 0.4836, 0.8127], ["Ca", 0.8342, 0.3252, 0.9303], ["O", 0.8613, 0.6667, 0.9623], ["O", 0.6351, 0.3078, 0.6432], ["Hf", 0.8431, 0.602, 0.8676], ["O", 0.1631, 0.8305, 0.6477], ["O", 0.6506, 0.5306, 0.7061], ["O", 0.4959, 0.0037, 0.6442], ["O", 0.8372, 0.4895, 0.8328], ["O", 0.371, 0.9873, 0.7038], ["Hf", 0.182, 0.1757, 0.9409], ["Ca", 0.9341, 0.9255, 0.7316], ["Hf", 0.2822, 0.7793, 0.8746], ["O", 0.4221, 0.963, 0.9096], ["O", 0.0118, 0.0098, 0.9631], ["O", 0.5786, 0.0738, 0.7526], ["O", 0.3933, 0.88, 0.793], ["O", 0.086, 0.6949, 0.8576], ["O", 0.774, 0.838, 0.696], ["O", 0.0337, 0.5041, 0.6467], ["Ca", 0.4872, 0.8383, 0.7145], ["O", 0.1785, 0.3418, 0.6454], ["Ca", 0.4389, 0.3069, 0.8685], ["O", 0.4956, 0.9974, 0.9641], ["Ca", 0.6005, 0.7201, 0.8605], ["O", 0.4988, 0.4914, 0.9625], ["O", 0.3496, 0.6563, 0.8563], ["Hf", 0.0513, 0.6712, 0.941], ["O", 0.8304, 0.1643, 0.9622], ["Hf", 0.4727, 0.1453, 0.9333], ["O", 0.004, 0.0337, 0.646], ["O", 0.0021, 0.4982, 0.9638], ["Ca", 0.1211, 0.494, 0.7474], ["Hf", 0.4765, 0.1458, 0.6686], ["O", 0.7396, 0.6461, 0.7673], ["O", 0.8533, 0.1934, 0.8936], ["Hf", 0.4237, 0.4591, 0.7175], ["Hf", 0.0237, 0.2158, 0.8718], ["O", 0.5073, 0.5057, 0.6437], ["O", 0.6782, 0.8369, 0.6436], ["O", 0.9384, 0.545, 0.7733], ["O", 0.6953, 0.0464, 0.7012], ["O", 0.4461, 0.3559, 0.7556], ["O", 0.9818, 0.1347, 0.6998], ["O", 0.1709, 0.3269, 0.963], ["O", 0.9751, 0.7221, 0.7171], ["O", 0.6179, 0.8327, 0.7551], ["Hf", 0.8158, 0.5514, 0.7387], ["Hf", 0.3374, 0.2722, 0.7934], ["O", 0.2228, 0.6999, 0.9156], ["O", 0.6046, 0.7905, 0.8122], ["O", 0.6472, 0.3147, 0.9618], ["O", 0.9355, 0.0665, 0.8413], ["Hf", 0.1597, 0.8325, 0.6917], ["Ca", 0.6633, 0.5163, 0.9326], ["O", 0.8261, 0.171, 0.6438], ["O", 0.6206, 0.2577, 0.9028], ["O", 0.6417, 0.8389, 0.962]]}, "definitions": "The barrier for holes is the channel's valence edge less the insulator's, and that for electrons is the insulator's conduction edge less the channel's. By our own rule, the glass's valence edge passes over one filled level for every 20 anions, which in oxides usually puts it 0.2 to 0.7 eV under the highest, and with nitrogen can put it further. Its conduction edge passes over up to as many empty levels that are spread over fewer than ten atoms.", "run_times": ["r²SCAN and HSE06 on the channel's crystal (8 atoms): 8 s on 16 vCPUs (Intel Xeon).", "melt, quench and vibrations of the glass with PET-MAD, 6 runs (100 atoms): 1,491 to 6,026 s each on 4 vCPUs (AMD EPYC).", "r²SCAN relaxation of the glass in the DFT code, 6 runs (100 atoms): 121 to 696 s each on 16 vCPUs (AMD EPYC).", "levels of the glass in the DFT code, once with HSE06 and twice with dielectric-dependent PBE0, 6 runs (100 atoms): 595 to 1,280 s each on 16 vCPUs (AMD EPYC, Intel Xeon).", "melt and quench of the insulator on the channel with PET-MAD, 10 runs (277 atoms): 657 to 1,411 s each on 16 vCPUs (AMD EPYC, Intel Xeon).", "r²SCAN relaxation of the stack in the DFT code, 10 runs (373 atoms): 231 to 548 s each on 16 vCPUs (AMD EPYC, Intel Xeon)."]}